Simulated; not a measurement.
{"formula": "Pa2H5", "space_group": "Ibam", "property": "optical response and colour of a metal", "method": {"name": "r²SCAN", "program": "dft", "known_error": "In our tests on 21 metals, its reflectance near 633 nm missed the measured one by 4 percentage points in the median, but by 19 to 28 in copper, TiN and AuAl₂, and in an earlier test by 38 in VN."}, "notes": ["The spectrum is that of independent particles, without local fields or spin–orbit coupling. The free electrons' damping isn't calculated, but taken as 0.1 eV. The transitions between bands are smeared by 0.1 eV, and their lifetimes, which would smooth peaks and dips, are left out.", "A reflectance is a flat surface's at normal incidence, and the colour is that of its mirror reflection in daylight. They and ε are means over polarisations. The film is free-standing and has that mean ε, and the sunlight is AM1.5G. The sphere is far smaller than the wavelength, and a value for a range is a mean over photon energy. The dip is the lowest clear local minimum from 390 to 750 nm, and its place is only rough.", "Correlation, which makes the electrons of a narrow f band heavier, is left out, so the real plasma energies are probably lower. r²SCAN misplaces the f levels of Pa, so the transitions from or to them are unreliable.", "The lowest plasmon is taken as the first energy at which ε₁ rises through zero with an ε₂ under 2, or under 5 if that zero is sharp. The strongest peak of energy loss can lie far higher. Over 8 eV ε₁ often grazes zero, so the plasmon can be many eV wide, and another zero could have counted. Its energy hasn't been tested against measurement.", "The remaining notes are on the crystal's structure and ground state.", "Few compounds of Pa have been made, so a missing competing phase is likelier than usual.", "DFT can miss strong correlation in the 5f bands of protactinium, so the real states at the Fermi level may be quite different."], "caution": "The crystal's structure or ground state is in some doubt; see the notes after the results.", "structure": {"cell": {"a": 5.724, "b": 11.429, "c": 4.215}, "sites": [["Pa", "8j", 0.2467, 0.3756, 0], ["H", "4a", 0, 0, 0.25], ["H", "8g", 0, 0.2488, 0.25], ["H", "8j", 0.1363, 0.5685, 0]], "relaxed_in": "r²SCAN", "starting_structure": "a calculated one from the Alexandria database"}, "values": {"unscreened_plasma_energy_of_free_electrons_eV": 3.35, "least_unscreened_plasma_energy_over_polarisations_eV": 3.07, "polarisation_of_plasmon_and_onset": "along a", "lowest_plasmon_eV": 16.81, "interband_onset_eV": null, "reflectance_percent": {"450 nm": 34, "550 nm": 46, "633 nm": 58, "650 nm": 59}, "permittivity_at_633_nm": {"ε1": -6.1, "ε2": 12}, "dip_in_reflectance": {"wavelength_nm": 400, "reflectance_percent": 32}, "interband_ε2": {"0.5 eV": 75, "0.75 eV": 55, "1 eV": 34, "1.25 eV": 29, "1.5 eV": 21, "2 eV": 11, "3 eV": 7.5, "5 eV": 9.1}, "plasmonic_quality_−ε1/ε2_at_633_nm": 0.53, "colour_CIELAB": {"L*": 74, "a*": 6, "b*": 15, "C*": 17}, "sunlight_absorbed_by_an_opaque_piece_percent": 43, "daylight_through_a_10_nm_film_percent": 44, "width_of_hyperbolic_range_eV": 0.0, "absorption_of_a_small_sphere_in_water_um2_per_um3": {"400 to 700 nm": 24, "700 to 1350 nm": 5.8}, "mean_interband_ε2_from_800_to_2500_nm": 40}, "ground_state": {"method": "r²SCAN", "program": "dft", "energy_above_hull_meV_per_atom": 26, "magnetic_order": "none"}, "notes_on_the_results": {"notes": ["The free electrons' plasma energy is 3.35 eV (3.5 along a, 3.4 along b and 3.1 along c). The plasmon is given for light polarised along a, where the crystal conducts best. That polarisation's ε₁ first rises through zero at 2.46 eV, but with an ε₂ of 6.5 that is too damped to count as a plasmon. The lowest zero that is sharp, or has little loss, is the plasmon at 16.81 eV.", "Up to 8 eV, the mean ε₂ of the transitions between bands has a local peak of 10 at 4.7 eV. For light polarised along a, the ε₂ of the transitions between bands is already over 1 at 0.3 eV, the lowest energy that is looked at, so no onset is given. A clear window, in which it stays under 1 just above the plasmon, is looked for only where the plasmon lies under 5 eV.", "At 633 nm, depending on the polarisation, it reflects 59% along a, 59% along b and 57% along c, a contrast of 2 points.", "Between 0.5 and 5 eV, a small sphere of it in water absorbs with its most prominent peak at 2.40 eV, where its cross-section for each volume is 30 μm² per μm³ and ε is −0.79 + 6.7i for the polarisation that absorbs most. By 5 eV that cross-section has risen further, to 50. The sphere's plasmon needs ε₁ near −3.5 and a small ε₂.", "From 6.02 eV to 6.38 eV, ε₁ is negative for one polarisation and positive for another, and that is the widest of several such stretches. But to count as hyperbolic it has to be larger in size than ε₂ in both, and no such range is 0.05 eV wide. Within that stretch it comes nearest at 6.16 eV, where ε is 0.73 + 4.4i along a, 0.10 + 4.8i along b and −0.67 + 4.1i along c.", "The remaining notes are on the crystal's structure and ground state.", "Learned potentials relaxed some other structures of this formula and put them higher, and DFT didn't calculate them, so one may still be lower."]}, "run_times": {"this_property": ["r²SCAN single point with independent-particle optics (14 atoms, 432 k-points, 128 bands, k·p interpolation between the k-points): 2.2 min on 4 vCPUs (AMD EPYC)."]}}